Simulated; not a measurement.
{"formula": "K2LaHoS4", "space_group": "P2/m", "property": "refractive index and optical absorption", "method": {"name": "r²SCAN+rVV10 by independent particles, moved to HSE06's gap, without excitons, local fields, phonons or spin–orbit coupling", "program": "our DFT code", "known_error": "We have no test with 4f electrons held in the core, and in our tests on 54 other crystals with direct gaps over 1.2 eV, it missed the refractive index measured below the gap by 3% on average."}, "notes": ["The 4f electrons of Ho are held in the core, so every transition from or to them is missing, and the real crystal can absorb light below these onsets. r²SCAN+rVV10 misplaces the f levels of La, so the transitions from or to them are unreliable.", "The onsets share the error of HSE06's gap. In our tests on six semiconductors with 4f electrons in the core, HSE06's gap was narrower than the measured one, mostly an edge of absorption, by 0.35 eV on average and by up to 0.6.", "The remaining notes are on the crystal's structure and ground state.", "Ho is calculated as trivalent, with its 4f electrons held in the core, so their moment and levels are left out. Its PAW file is pslibrary's, regenerated with an added f projector that was set by agreement with VASP.", "The gap in r²SCAN+rVV10 is usually too narrow, but the 4f levels that are left out, above all Pr's and Tb's, can really lie inside a wide gap, and make the real one narrower still."], "structure": {"cell": {"a": 7.17, "b": 4.131, "c": 7.646, "beta": 108.14}, "sites": [["K", "1a", 0, 0, 0], ["K", "1e", 0.5, 0.5, 0], ["La", "1f", 0, 0.5, 0.5], ["Ho", "1g", 0.5, 0, 0.5], ["S", "2m", 0.2501, 0, 0.7098], ["S", "2n", 0.277, 0.5, 0.2953]], "relaxed_in": "r²SCAN+rVV10", "starting_structure": "a calculated one from the Alexandria database"}, "values": {"refractive_index_at_long_wavelengths": 2.15, "electronic_permittivity": 4.63, "refractive_index_at_589_nm": 2.25, "refractive_index_at_589_nm_by_polarisation": {"perpendicular to the ab plane": 2.16, "along b": 2.29, "along a": 2.3}, "birefringence_at_long_wavelengths": 0.114, "birefringence_at_589_nm": 0.143, "abbe_number": 15, "onset_of_direct_absorption_at_1_per_μm_eV": 3.63, "onset_above_band_gap_eV": 0.35, "onset_of_direct_absorption_at_10_per_μm_eV": 3.89, "direct_absorption_at_589_nm_per_μm": 0, "efficiency_of_an_ideal_solar_cell_0.5_μm_thick_by_direct_absorption_percent": 0.8}, "ground_state": {"method": "r²SCAN+rVV10", "program": "our DFT code", "energy_above_hull_meV_per_atom": 14, "magnetic_order_without_4f_moments": "none"}, "notes_on_the_results": {"notes": ["Every transition is moved up by 0.56 eV, which makes the least direct gap 3.31 eV, as in HSE06. That is also its band gap, to within 0.02 eV.", "The transition across r²SCAN+rVV10's least direct gap, at Γ, is weak: its Kane energy 2|p|²/m is 0.02 eV, as a mean over polarisations. That is summed over the 2 transitions within about 0.03 eV of the lowest. The first transition at that point whose mean Kane energy is 1 eV or more lies 0.55 eV higher.", "Direct absorption that is under 1 per μm, but can still matter in a thick piece, begins at the least direct gap of 3.31 eV.", "Some polarisation reaches 1 per μm at 3.57 eV, and at 3.72 eV all of them do, a spread of 0.15 eV. The first polarisation lies along b and the last perpendicular to the ab plane, 90° apart.", "Up to 10 eV, the mean ε₂, smoothed by 0.1 eV, has peaks of 5.4 at 4.5 eV, 4.8 at 5.3 eV and 7.4 at 7.5 eV."]}, "run_times": {"this_property": ["Our DFT code, HSE06 single point with band energies (8 atoms, 50 k-points, bands at 7 k-points): 1.7 min on 16 vCPUs (Intel Xeon).", "Our DFT code, r²SCAN+rVV10 single point with independent-particle optics (8 atoms, 80 k-points, 89 bands, k·p interpolation between the k-points): 71 s on 4 vCPUs (Intel Xeon).", "Our DFT code, r²SCAN+rVV10 single point with independent-particle optics (8 atoms, 80 k-points, 1 k-point for the optics, 35 empty bands): 24 s on 4 vCPUs (Intel Xeon).", "Together these used 34 vCPU-minutes."]}}